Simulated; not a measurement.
{"formula": "RuIn3", "space_group": "P4_2/mnm", "property": "infrared spectrum", "method": {"name": "r²SCAN, from the harmonic vibrations at Γ and the Born charges", "program": "dft", "known_error": "In our tests of r²SCAN on 200 measured infrared and Raman lines of 41 crystals, half of the frequencies were within 1.6% and nine in ten within 7%, soft ones worst, but no intensity was compared with a measurement."}, "notes": ["By symmetry, the optical modes are 3A1g + 2B1g + 3B2g + 4Eg, seen in Raman spectra alone; 3A2u + 8Eu, seen in infrared spectra alone; and 2A1u + 2A2g + 4B1u + 2B2u, seen in neither.", "The lines are at their harmonic, transverse frequencies. Stability away from Γ wasn't calculated. Only some are described one by one, mostly the strongest. Intensities are areas, averaged over directions and for a mole of the formula as it's written. A relative one has the largest as 100, and is null where symmetry forbids the line. Brackets give the direction of the field that is absorbed. Only the main shares of the kinetic energy are given.", "The remaining notes are on the crystal's structure and ground state.", "In an intermetallic compound, boride, carbide or silicide of a transition metal, the gap in r²SCAN can be too wide as well as too narrow."], "caution": "Some of these results are doubtful; see the notes after them.", "values": {"infrared_active_lines": 11, "strongest_line_cm-1": 246, "its_intensity_km_per_mol": 538, "total_intensity_km_per_mol": 2112, "highest_polar_longitudinal_frequency_cm-1": 266, "lines": [{"frequency_cm-1": 48, "symmetry": "B2u", "relative_intensity": null, "raman_active": false, "kinetic_energy": "In 100%"}, {"frequency_cm-1": 81, "symmetry": "A2u (∥ c)", "relative_intensity": 21, "raman_active": false, "kinetic_energy": "In 89%"}, {"frequency_cm-1": 117, "symmetry": "Eu (⊥ c)", "relative_intensity": 7, "raman_active": false, "kinetic_energy": "In 79%, Ru 21%"}, {"frequency_cm-1": 119, "symmetry": "A2u (∥ c)", "relative_intensity": 10, "raman_active": false, "kinetic_energy": "In 84%, Ru 16%"}, {"frequency_cm-1": 122, "symmetry": "Eu (⊥ c)", "relative_intensity": 16, "raman_active": false, "kinetic_energy": "In 91%"}, {"frequency_cm-1": 150, "symmetry": "Eu (⊥ c)", "relative_intensity": 29, "raman_active": false, "kinetic_energy": "In 74%, Ru 26%"}, {"frequency_cm-1": 172, "symmetry": "Eu (⊥ c)", "relative_intensity": 62, "raman_active": false, "kinetic_energy": "In 74%, Ru 26%"}, {"frequency_cm-1": 211, "symmetry": "Eu (⊥ c)", "relative_intensity": 55, "raman_active": false, "kinetic_energy": "In 66%, Ru 34%"}, {"frequency_cm-1": 222, "symmetry": "A2u (∥ c)", "relative_intensity": 90, "raman_active": false, "kinetic_energy": "Ru 50%, In 50%"}, {"frequency_cm-1": 246, "symmetry": "Eu (⊥ c)", "relative_intensity": 100, "raman_active": false, "kinetic_energy": "Ru 55%, In 45%"}], "all_absorbing_lines_cm-1": [56, 81, 86, 117, 119, 122, 150, 172, 211, 222, 246], "their_relative_intensities": [2, 21, 1, 7, 10, 16, 29, 62, 55, 90, 100]}, "structure": {"cell": {"a": 7.022, "c": 7.297}, "sites": [["Ru", "4f", 0.156, 0.156, 0], ["In", "4c", 0, 0.5, 0], ["In", "8j", 0.3448, 0.3448, 0.2636]], "relaxed_in": "r²SCAN", "starting_structure": "a calculated one from the Materials Project"}, "ground_state": {"method": "r²SCAN", "program": "dft", "energy_above_hull_meV_per_atom": 0, "magnetic_order": "none"}, "notes_on_the_results": {"notes": ["The second strongest line, at 222 cm⁻¹, is 90% as strong as the strongest, so a small error could make them change places.", "The Born charges, as means over directions and each element's atoms, are −7.32 for Ru and 2.44 for In."]}, "run_times": {"this_property": ["r²SCAN DFPT Γ-point phonons, permittivity and Born charges with their ground state (16 atoms, 108 k-points, 800-point k-mesh for the field's response in a reduced basis): 15 min on 16 vCPUs (AMD EPYC)."]}}